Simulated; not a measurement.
{"formula": "Sr3CoIrO6", "space_group": "C2/c", "property": "band gap", "method": {"name": "HSE06, without phonons or spin–orbit coupling", "program": "dft", "known_error": "In our tests on 44 magnetic insulators of 3d metals, HSE06 missed the measured gap, mostly an edge of absorption, by 0.7 eV on average, and was usually too wide."}, "notes": ["HSE06's band edges were sought on its k-mesh, at points where the ground state's bands lie at or near their edges, and where its own levels pointed to a narrower gap. So a place that symmetry doesn't fix is usually taken from those bands, and is only rough.", "HSE06 with spin–orbit coupling isn't set up here for magnets.", "Spin–orbit coupling, which is left out, may change this gap.", "An atomic sphere holds only a third to three quarters of a 4d or 5d ion's spin.", "Coordinates of k are in the reciprocal axes of the conventional cell.", "The remaining notes are on the crystal's structure and ground state.", "The ground state's two gaps alone don't show whether spin–orbit coupling has inverted the bands.", "The magnetic orders were compared without spin–orbit coupling, which is strong on Ir, and can change which is lowest.", "r²SCAN+U can choose the wrong magnetic order, or give one to a crystal that really has none.", "With a U, an order of the d orbitals can distort a crystal far more than it really does."], "caution": "Some of these results are doubtful; see the notes after them.", "structure": {"cell": {"a": 9.39, "b": 9.62, "c": 6.605, "beta": 93.19}, "sites": [["Sr", "4e", 0, 0.113, 0.25], ["Sr", "8f", 0.1822, 0.4308, 0.3826], ["Co", "4e", 0, 0.7436, 0.25], ["Ir", "4c", 0.25, 0.25, 0], ["O", "8f", 0.0564, 0.3453, 0.0289], ["O", "8f", 0.1267, 0.0889, 0.9073], ["O", "8f", 0.2289, 0.3189, 0.7141]], "relaxed_in": "r²SCAN+U (U = 2.3 eV on Co)", "starting_structure": "a calculated one from the Materials Cloud three-dimensional crystals database, as copied in the data set Massive Atomic Diversity"}, "values": {"band_gap_eV": 1.74, "gap_type": "direct", "valence_top_at": "near k = (0, 1, 0.22)", "conduction_bottom_at": "near k = (0, 1, 0.22)", "least_direct_gap_eV": 1.74, "band_gap_with_spin_orbit_eV": null, "sizes_of_the_largest_moments_within_atomic_spheres_μB": {"Co": 2.63, "Ir": 0.51}}, "measured": ["Measured on Sr3CoIrO6 (R-3c): ordered moment 3.6 μB (for Co, 4 K, neutron powder diffraction).", "Measured on Sr3CoIrO6 (R-3c): ordered moment 0.6 μB (for Ir, 4 K, neutron powder diffraction)."], "ground_state": {"method": "r²SCAN+U", "program": "dft", "energy_above_hull_meV_per_atom": 0, "band_gap_eV": 0.45, "band_gap_with_spin_orbit_eV": 0.35, "magnetic_order": "ferromagnetic", "kind_of_order_is_decided_in_this_method": false}, "notes_on_the_results": {"notes": ["Both edges belong to the minority spin.", "The conduction bands are as low at the zone-boundary point k = (0.5, 0.5, −0.5), to within 0.01 eV.", "HSE06 can hold up moments and open a false gap in a compound of a 4d or 5d metal that is really a metal, as many ruthenates and molybdates are.", "The remaining notes are on the crystal's structure and ground state.", "The crystal's relaxation began in space group R-3c with 22 atoms in the primitive cell, and didn't keep that symmetry.", "The magnetic order is undecided, since the lowest states are too close to rank with confidence."]}, "run_times": {"this_property": ["HSE06 single point with band energies (22 atoms, 30 k-points, bands at 5 k-points, spin-polarised): 78 s on 16 vCPUs (AMD EPYC)."]}}